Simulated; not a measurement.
{"material": "amorphous ZrO₂", "defect": "interstitial Al", "method": "These results are calculated by density functional theory, in the hybrid HSE06 unless a key names another functional. The film is modelled by 6 periodic cells, with no surface, which were chosen from 12 for a low energy and a wide gap. First the learned potential PET-MAD-S 1.6 quenched them from the melt at about 70 K/ps, with springs to keep hot anions from pairing. r²SCAN then aged each by keeping whichever of over 100 local disturbances lowered it, and r²SCAN+rVV10 relaxed it to zero stress. Plain r²SCAN then relaxed its atoms once more. Each site is a random hollow of a cell. The film only relaxes about the defect, and isn't melted or annealed with it, so an impurity that was there during growth may be bonded otherwise. The search can move the defect by a bond or more, and to another place at each charge. Our plane-wave PAW DFT code relaxed each charge at fixed volume and spin, first in r²SCAN (500 eV) from distorted starts and from the neighbouring charges' structures, and then in HSE06 (450 eV) from the best of those, at Γ. Spin–orbit coupling and zero-point motion are left out. Charged cells have Kumagai and Oba's correction, and vertical levels that of Gake et al., both in our own code, with the film's dielectric constants from perturbation theory in r²SCAN, at Γ in one to three of its cells. A carrier that is trapped away from the defect gets a point charge of its own, even in a neutral cell. With a distant carrier the correction is rough, and can be off by more than the error stated below.", "known_error": "In our tests, mostly on vacancies, H and main-group guests in oxides and nitrides, a site's thermodynamic level in HSE06 moved by 0.05 eV in VASP at the same structures (root mean square), by 0.2 in a cell four times as large, and by 0.2 with 60% more starts, which moved a mean of six sites by 0.1. Most hardly moved, and a few by 1 eV or more. Those starts moved HSE06's vertical levels by 0.4 eV, and formation energies in both HSE06 and r²SCAN by 0.2, apart from two sites in Si₃N₄. Where we compared them, HSE06's gaps of such cells lay from about 1.5 eV under measured ones (SiO₂ and AlN) to about 1 over (Nb₂O₅), so whether a level near an edge is in a real film's gap isn't settled.", "check_against_measurements": "In HSE06, eleven vertical levels in amorphous oxides were 0.9 eV from measured absorption, photoemission and detrapping energies (root mean square), which misses our bar of 0.6, though an absorption also has the attraction that these leave out. The error in a change was 1.2 eV, against 2.1 for predicting none. HSE06's thermodynamic levels in two silicate glasses failed against redox potentials in melts: under 80% of pairs were in order, and changes were worse than predicting none. A melt compensates each charge and these cells don't, and the errors follow the defect's charge, by about 1 eV for each unit.", "definitions": "A level is the Fermi level at which two relaxed charges are equal in energy, whatever barrier lies between them. A vertical level keeps the atoms of its first charge, and has no attraction between electron and hole. Each method's edges are its own highest filled and lowest empty levels of the same cell with nothing added. They can be tail states, and they and the film's own traps can lie on the miscoordinated atoms that a fast quench leaves. U is the level at which a charge gains an electron less that at which it loses one. It is given only at sites where every carrier is on or beside the defect, and the spin on the Al changes in both steps with no bond between anions made or broken, so its mean needn't be the difference of the mean levels. A carrier counts as spread if under about half of it lies in a sphere of 15 atoms' volume. So small a cell can't hold a shallow, hydrogen-like state. A state with no unpaired electron is spin-restricted. Each method has its own state of each charge, which is the lowest that it found, except that one with a spread carrier has to be 0.7 eV lower to count, and one with a carrier trapped elsewhere 0.5 eV. Charges that weren't tried can be lower, as the film itself can trap further carriers. A bond is any contact within 0.45 Å of the covalent radii's sum that no third atom bridges at over 80°. But two cations, or two anions, that have two N or O neighbours in common count as bonded only if they share a filled orbital near the gap. Formation energies have the Fermi level at the method's own valence edge, and exchange atoms with fcc Al. They leave out what the glass itself gained, where undoing the defect shows a gain. If the Al held all the change, its formal valence would be the charge. An atom's spin or share is that in its Voronoi cell. Where a state lists contacts between the film's cations, two that have an N or O neighbour in common appear only if they share a filled orbital near the gap. A real bond can be missing from that list.", "charges_tried": ["+3", "+2", "+1"], "site": "2 of 6", "place_angstrom": [8.74, 7.8, 10.9], "the_host_cells_atoms_by_number_of_bonds_in_r2scan": {"O": {"2": 3, "3": 43, "4": 26}, "Zr": {"5": 1, "6": 15, "7": 16, "8": 4}}, "structure_before_relaxing_made_from_the_r2scan_host": {"lattice_angstrom": [[10.861, 0.151, -0.11], [0.15, 10.76, 0.045], [-0.113, 0.045, 11.464]], "positions_angstrom": {"O1": [0.73, 4.31, 7.29], "O2": [6.19, 6.11, 2.67], "O3": [8.78, 1.59, 7.95], "O4": [4.35, 8.71, 2.46], "O5": [4.2, 3.57, 3.59], "O6": [9.13, 3.8, 9.23], "O7": [7.6, 9.47, 9.8], "O8": [1.07, 7.69, 3.89], "O9": [5.86, 8.81, 6.15], "O10": [7.68, 1.45, 10.52], "O11": [7.83, 4.8, 4.19], "O12": [6.76, 4.52, 10.33], "O13": [4.13, 9.44, 11.27], "O14": [4.54, 1.29, 11.32], "O15": [1.92, 7.58, 10.97], "O16": [0.41, 2.26, 9.18], "O17": [2.06, 2.89, 0.31], "O18": [6.11, 3.83, 1.19], "O19": [1.89, 5.22, 5.14], "O20": [6.24, 3.5, 5.52], "O21": [0.19, 0.56, 0.43], "O22": [4.6, 7.07, 7.99], "O23": [7.41, 7.14, 4.8], "O24": [0.77, 10.2, 3.79], "O25": [3.66, 10.44, 4.67], "O26": [0.07, 10.2, 6.84], "O27": [3.08, 10.4, 7.68], "O28": [3.69, 4.33, 6.91], "O29": [3.76, 1.9, 5.94], "O30": [10.2, -0.07, 9.42], "O31": [2.92, 2.02, 8.66], "O32": [1.68, 2.32, 4.25], "O33": [6.6, 6.89, 9.81], "O34": [0.8, 1.76, 6.66], "O35": [5.22, 6.02, 5.3], "O36": [10.17, 5.62, 4.28], "O37": [10.24, 1.79, 2.98], "O38": [8.07, 9.63, 7.39], "O39": [2.84, 6.3, 2.16], "O40": [9.06, 10.29, 1.9], "O41": [8.75, 6.04, 10.92], "O42": [6.71, 9.46, 3.83], "O43": [2.85, 5.44, 9.22], "O44": [2.15, 10.86, 10.16], "O45": [7.63, 2.49, 3.04], "O46": [9.8, 7.99, 6.16], "O47": [0.65, 5.04, 10.47], "O48": [8.58, 4.92, 1.79], "O49": [0.96, 8.74, 9.03], "O50": [7.55, 6.92, 7.42], "O51": [1.6, 6.89, 7.17], "O52": [6.26, 4.65, 7.89], "O53": [5.37, 1.07, 2.92], "O54": [9.03, 4.99, 6.86], "O55": [10.57, 6.73, 1.85], "O56": [10.1, 6.87, 8.51], "O57": [10.09, 3.06, 0.39], "O58": [6.09, 0.96, 6.67], "O59": [9.24, 8.35, 3.64], "O60": [0.41, 4.04, 2.4], "O61": [6.71, 10.44, 1.16], "O62": [7.72, 7.58, 1.28], "O63": [10.16, 8.82, 0.2], "O64": [8.83, 10.87, 4.72], "O65": [4.8, 6.33, 11.43], "O66": [9.67, 2.81, 5.3], "O67": [4.3, 3.73, 10.22], "O68": [3.55, 7.81, 4.91], "O69": [1.77, 8.99, 1.58], "O70": [2.76, 0.76, 2.15], "O71": [5.67, 1.89, 8.96], "O72": [5.43, 10.08, 8.53], "Zr73": [6.92, 5.76, 0.53], "Zr74": [5.48, 7.71, 4.08], "Zr75": [2.1, 3.29, 6.04], "Zr76": [3.45, 6.35, 6.39], "Zr77": [9.7, 1.86, 10.3], "Zr78": [2.2, 3.52, 9.95], "Zr79": [5.98, 2.73, 10.94], "Zr80": [10.01, 8.99, 7.95], "Zr81": [4.66, 10.47, 6.44], "Zr82": [8.51, 6.56, 3.11], "Zr83": [-0.11, 6.03, 6.3], "Zr84": [7.44, 0.43, 2.96], "Zr85": [0.94, 1.93, 1.68], "Zr86": [8.24, 5.58, 8.99], "Zr87": [4.92, 5.52, 9.45], "Zr88": [8.14, 9.26, 0.3], "Zr89": [8.09, 9.03, 5.37], "Zr90": [9.41, 3.56, 3.41], "Zr91": [4.7, 10.61, 1.38], "Zr92": [6.38, 8.25, 8.31], "Zr93": [7.22, 0.53, 8.55], "Zr94": [1.25, 6.65, 9.27], "Zr95": [5.25, 2.88, 7.09], "Zr96": [7.05, 5.39, 6.02], "Zr97": [2.51, 9.1, 3.61], "Zr98": [10.63, 8.91, 2.32], "Zr99": [10.33, 5.08, 0.46], "Zr100": [10.6, 0.93, 4.9], "Zr101": [3.9, 0.38, 9.58], "Zr102": [9.94, 3.18, 7.4], "Zr103": [0.9, 9.53, 11.03], "Zr104": [3.56, 7.54, 0.77], "Zr105": [1.12, 0.43, 8.23], "Zr106": [6.09, 3.96, 3.24], "Zr107": [1.28, 5.77, 3.23], "Zr108": [3.61, 1.68, 3.81], "Al109": [8.74, 7.8, 10.9]}}, "gap_in_hse06_ev": 5.35, "gap_in_r2scan_ev": 4.2, "levels": [{"charges": "+3/+2", "above_valence_edge_in_hse06_ev": 4.31, "below_conduction_edge_in_hse06_ev": 1.04, "above_valence_edge_in_r2scan_ev": 3.42, "notes_on_hse06": ["Here a carrier lies mainly on the film's atoms beyond the defect's first neighbours at charge +2, in a trap that the film has anyway or that the defect made."]}, {"charges": "+2/+1", "above_valence_edge_in_hse06_ev": 4.33, "below_conduction_edge_in_hse06_ev": 1.02, "above_valence_edge_in_r2scan_ev": 3.52, "notes_on_hse06": ["Here a carrier lies mainly on the film's atoms beyond the defect's first neighbours at charge +2, in a trap that the film has anyway or that the defect made."]}], "vertical_levels": [{"from_charge": "+1", "to_charge": "+2", "above_valence_edge_in_hse06_ev": 3.6, "below_conduction_edge_in_hse06_ev": 1.75}], "states_in_hse06": [{"charge": "+3", "unpaired_electrons": 0, "lowest_of_the_charges_tried_at_fermi_levels": "below 4.31 eV", "formation_energy_in_r2scan_ev": -9.06, "correction_included_in_hse06_ev": 0.89, "bonds_of_the_added_Al": "O at 1.77, O at 1.82, O at 1.83, O at 1.89, O at 1.91 Å", "unpaired_electrons_tried_in_either_method": [0], "starts": {"HSE06": 1, "r²SCAN": 9}, "largest_force_ev_per_angstrom": 0.018, "relaxed_positions_of_atoms_that_moved_over_0.15_angstrom": {"O2": [6.46, 6.7, 2.48], "O7": [8.33, 9.08, 9.68], "O9": [5.76, 8.8, 6.26], "O10": [7.84, 0.99, 10.53], "O11": [7.67, 4.71, 4.07], "O13": [4.01, 9.51, 11.41], "O18": [6.09, 3.93, 1.34], "O27": [3.31, 10.4, 7.76], "O30": [10.42, -0.01, 9.37], "O31": [3.13, 2.11, 8.63], "O42": [6.69, 9.51, 4.02], "O44": [2.27, 10.97, 10.11], "O45": [7.77, 2.34, 3.03], "O46": [9.84, 7.93, 6.33], "O53": [5.44, 1.31, 3.08], "O56": [9.99, 7.17, 9.03], "O58": [5.97, 0.95, 6.8], "O61": [6.66, 10.46, 1.33], "O62": [7.92, 7.86, 0.55], "O63": [10.26, 8.8, 0.07], "O67": [4.26, 3.79, 10.39], "O71": [5.8, 1.98, 9.07], "O72": [5.76, 10.01, 9.03], "Zr73": [6.94, 5.96, 0.51], "Zr79": [5.83, 2.88, 11.1], "Zr80": [10.0, 9.11, 8.09], "Zr84": [7.48, 0.35, 3.08], "Zr86": [8.08, 5.4, 8.89], "Zr88": [8.2, 9.89, 0.21], "Zr89": [8.23, 8.95, 5.4], "Zr95": [5.13, 2.87, 7.2], "Zr99": [10.37, 4.91, 0.46], "Zr101": [4.04, 0.45, 9.6], "Zr103": [1.11, 9.59, 10.99], "Zr106": [6.06, 3.47, 3.33], "Al109": [9.07, 7.69, 10.6]}}, {"charge": "+2", "unpaired_electrons": 1, "carriers": "some trapped elsewhere in the film", "lowest_of_the_charges_tried_at_fermi_levels": "above 4.31 eV and below 4.33 eV", "formation_energy_in_r2scan_ev": -5.64, "correction_included_in_hse06_ev": 0.6, "bonds_of_the_added_Al": "O at 1.75, O at 1.76, O at 1.77, O at 1.79 Å", "atoms_with_most_spin": [{"atom": "Zr88", "spin": 0.5, "from_the_added_atom_angstrom": 2.8, "bonds": "O at 2.03, O at 2.17, O at 2.19, O at 2.20, O at 2.34, O at 2.36, O at 2.46 Å"}, {"atom": "Zr77", "spin": 0.21, "from_the_added_atom_angstrom": 5.3, "bonds": "O at 1.99, O at 2.05, O at 2.12, O at 2.14, O at 2.17, O at 2.40, O at 2.66 Å"}], "other_minima": [{"uncorrected_energy_over_this_in_hse06_ev": 0.22, "unpaired_electrons": 1}], "unpaired_electrons_tried_in_either_method": [1], "starts": {"HSE06": 3, "r²SCAN": 14}, "largest_force_ev_per_angstrom": 0.015, "relaxed_positions_of_atoms_that_moved_over_0.15_angstrom": {"O1": [0.72, 4.35, 7.14], "O7": [8.21, 8.94, 9.92], "O10": [7.63, 1.38, 10.36], "O21": [0.13, 0.37, 0.62], "O26": [-0.05, 10.28, 7.03], "O30": [10.01, -0.01, 9.65], "O31": [3.0, 1.97, 8.78], "O32": [1.81, 2.5, 4.08], "O40": [9.19, 10.39, 2.09], "O46": [9.77, 8.08, 6.28], "O49": [0.81, 8.73, 9.15], "O61": [6.92, 10.64, 1.1], "O62": [7.79, 7.45, 1.21], "O71": [5.79, 2.16, 8.84], "O72": [5.6, 10.16, 8.72], "Zr73": [6.81, 5.7, 0.6], "Zr75": [2.11, 3.36, 5.9], "Zr77": [9.69, 2.05, 10.12], "Zr80": [9.84, 8.99, 8.18], "Zr88": [8.85, 10.52, 0.09], "Zr91": [4.91, 10.6, 1.37], "Zr93": [7.18, 0.75, 8.29], "Al109": [8.63, 7.81, 11.23]}}, {"charge": "+1", "unpaired_electrons": 0, "carriers": "on or beside the defect", "lowest_of_the_charges_tried_at_fermi_levels": "above 4.33 eV", "formation_energy_in_r2scan_ev": -2.12, "correction_included_in_hse06_ev": 0.19, "bonds_of_the_added_Al": "O at 1.76, O at 1.77, O at 1.78, O at 1.78 Å", "shortest_new_or_shortened_unbridged_contacts_between_the_films_cations": ["Zr77–Zr88 at 2.76 Å"], "other_minima": [{"uncorrected_energy_over_this_in_hse06_ev": 0.0, "unpaired_electrons": 2, "carriers": "some trapped elsewhere in the film"}, {"uncorrected_energy_over_this_in_hse06_ev": 0.35, "unpaired_electrons": 0}], "unpaired_electrons_tried_in_either_method": [0, 2], "starts": {"HSE06": 3, "r²SCAN": 33}, "largest_force_ev_per_angstrom": 0.029, "relaxed_positions_of_atoms_that_moved_over_0.15_angstrom": {"O7": [8.24, 8.83, 9.79], "O10": [7.58, 1.34, 10.3], "O21": [0.18, 0.37, 0.6], "O26": [-0.05, 10.27, 7.02], "O30": [10.02, -0.05, 9.62], "O31": [2.99, 1.96, 8.78], "O32": [1.81, 2.51, 4.08], "O40": [9.2, 10.39, 2.06], "O49": [0.81, 8.7, 9.14], "O61": [6.91, 10.66, 1.1], "O62": [7.77, 7.43, 1.22], "O71": [5.76, 2.15, 8.81], "O72": [5.6, 10.15, 8.7], "Zr73": [6.81, 5.68, 0.6], "Zr77": [9.65, 2.01, 10.18], "Zr80": [9.83, 8.97, 8.19], "Zr88": [8.87, 10.51, 0.03], "Zr91": [4.91, 10.6, 1.36], "Zr93": [7.18, 0.75, 8.27], "Al109": [8.6, 7.85, 11.24]}}]}